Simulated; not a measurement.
{"formula": "(H3O)K(HSO4)2", "space_group": "P2_1/c", "property": "spin–orbit splittings at the band edges", "method": {"name": "r²SCAN with spin–orbit coupling", "program": "dft", "known_error": "In our tests on 11 semiconductors with no atom heavier than tellurium, r²SCAN's split-off energies were typically 5% under the measured ones (in Carrier and Wei, arXiv:cond-mat/0403409), while its gaps are usually too narrow, and its spin splittings have had only one test against measurement (Sakano et al., arXiv:1205.3005)."}, "notes": ["The bands, and so the gap, were made self-consistent with spin–orbit coupling, with no atom moved.", "The crystal has an inversion, which with time reversal keeps every level twofold, so no band's spins are split.", "The remaining notes are on the crystal's structure and ground state.", "The gap in r²SCAN is typically 20 to 30% too narrow, by our tests."], "structure": {"cell": {"a": 7.213, "b": 13.502, "c": 8.48, "beta": 105.89}, "sites": [["K", "4e", 0.0942, 0.0291, 0.2756], ["H", "4e", 0.1633, 0.7271, 0.9678], ["H", "4e", 0.2998, 0.2234, 0.5498], ["H", "4e", 0.3751, 0.5707, 0.485], ["H", "4e", 0.4426, 0.2073, 0.2017], ["H", "4e", 0.4524, 0.1692, 0.715], ["S", "4e", 0.0155, 0.7027, 0.622], ["S", "4e", 0.4011, 0.5263, 0.2461], ["O", "4e", 0.0537, 0.1187, 0.9839], ["O", "4e", 0.0848, 0.6746, 0.7939], ["O", "4e", 0.1282, 0.2167, 0.405], ["O", "4e", 0.1993, 0.746, 0.5824], ["O", "4e", 0.2488, 0.5057, 0.1003], ["O", "4e", 0.2951, 0.5716, 0.3681], ["O", "4e", 0.4287, 0.2279, 0.6405], ["O", "4e", 0.4564, 0.0986, 0.274], ["O", "4e", 0.5013, 0.5654, 0.6763]], "relaxed_in": "r²SCAN", "starting_structure": "a calculated one from the Materials Project"}, "values": {"r²SCAN_gap_without_the_coupling_eV": 6.34, "r²SCAN_gap_with_the_coupling_eV": 6.34, "valence_top_at": "Γ", "conduction_bottom_at": "Γ", "valence_spin_splitting_meV": 0, "valence_spin_splitting_coefficient_α_eV_Å": 0, "conduction_spin_splitting_meV": 0, "conduction_spin_splitting_coefficient_α_eV_Å": 0}, "ground_state": {"method": "r²SCAN", "program": "dft", "energy_above_hull_meV_per_atom": 0, "magnetic_order": "none"}, "notes_on_the_results": {"notes": ["Without the coupling, neither edge is a threefold level that lies clear of the other bands, so no split-off energy is given."]}, "run_times": {"this_property": ["r²SCAN+SOC single point with band energies (68 atoms, 12 k-points, with a search for the band edges over many further k-points): 41 s on 16 vCPUs (AMD EPYC)."]}}